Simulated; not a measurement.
{"formula": "BaBiCuTe3", "space_group": "P2_1/m", "property": "effective masses", "method": {"name": "r²SCAN+rVV10 without spin–orbit coupling or phonons, as the bare bands' conductivity masses, averaged over each edge's carriers at 300 K", "program": "The DFT code and BoltzTraP2 26.3.1"}, "notes": ["A carrier's mass is the harmonic mean over directions.", "The distance to the next band is the least at one k-point, among the states within 0.1 eV of the edge.", "Spin–orbit coupling on its heavy atoms can change the masses markedly.", "Coordinates of k are in the reciprocal axes of the conventional cell.", "The remaining notes are on the crystal's structure and ground state.", "The ground state's two gaps alone don't show whether spin–orbit coupling has inverted the bands.", "r²SCAN+rVV10 puts Cu's and Ag's filled d levels too high, so such a compound's gap is typically 0.6 to 1.1 eV too narrow, and can close.", "With spin–orbit coupling a gap in r²SCAN+rVV10 is usually too narrow, unless the bands are inverted, so it needn't be nearer the real one than the gap without."], "caution": "Some of these results are doubtful; see the notes after them.", "structure": {"cell": {"a": 9.547, "b": 4.433, "c": 9.699, "beta": 103.61}, "sites": [["Ba", "2e", 0.1769, 0.25, 0.2478], ["Bi", "2e", 0.6645, 0.25, 0.1499], ["Cu", "2e", 0.0662, 0.25, 0.5709], ["Te", "2e", 0.1113, 0.25, 0.8649], ["Te", "2e", 0.5574, 0.25, 0.8187], ["Te", "2e", 0.7875, 0.25, 0.4751]], "relaxed_in": "r²SCAN+rVV10", "starting_structure": "a calculated one from the Alexandria database"}, "values": {"electron_mass_mₑ": 0.3, "electron_masses_by_direction_mₑ": {"along b": 0.14, "at 2° from the normal to the bc plane": 0.41, "at 2° from c": 2.0}, "electron_density_of_states_mass_mₑ": 0.45, "effective_density_of_conduction_states_at_300_K_per_cm3": 7.6e+18, "conduction_bottom_at": "zone-boundary point k = (0.5, 0, 0)", "distance_to_the_next_conduction_band_eV": 0.2, "hole_mass_mₑ": 0.92, "hole_masses_by_direction_mₑ": {"along b": 0.32, "at 6° from [10−1]": 22, "at 5° from [101]": 30}, "hole_density_of_states_mass_mₑ": 3.3, "effective_density_of_valence_states_at_300_K_per_cm3": 1.5e+20, "valence_top_at": "zone-boundary point k = (0, 0, 0.5)", "distance_to_the_next_valence_band_eV": 0.29}, "ground_state": {"method": "r²SCAN+rVV10", "program": "dft", "energy_above_hull_meV_per_atom": 31, "magnetic_order": "none"}, "notes_on_the_results": {"notes": ["Spin–orbit coupling may invert these bands, which would make these masses false."], "on_the_method": {"known_error": "Spin–orbit coupling takes much of this crystal's gap, so these masses can be far off, which our tests don't cover."}}, "run_times": {"this_property": ["r²SCAN+rVV10 single point with band energies, 6 runs (12 atoms, 60 k-points): from 15 s (bands at 46 k-points) to 36 s (bands at 320 k-points) on 16 vCPUs (AMD EPYC), summing to 2.8 min.", "r²SCAN+rVV10 single point with band energies (12 atoms, 60 k-points, bands at 1 k-point): 17 s on 4 vCPUs (AMD EPYC).", "BoltzTraP2, band interpolation and Boltzmann transport (12 atoms, 5 bands, 694 irreducible k-points): 25 s on 4 vCPUs (AMD EPYC).", "Together these used 47 vCPU-minutes."]}}